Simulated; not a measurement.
{"formula": "C6H6CuIN2O", "space_group": "P2_1/c", "property": "Bader charges", "method": {"name": "r²SCAN+rVV10, with Bader's analysis of the density", "program": "our DFT code", "known_error": "In our tests on over 100 crystals, our DFT code's and VASP's mean charges of an element differed by 0.01 e in the median, and by about 0.3 e at most, in perchlorates, where our DFT code's match a calculation with all the electrons."}, "notes": ["Sites are numbered by element in the order of the structure's list, and are given only where an element's atoms differ by 0.05 e or more.", "A Bader charge is not an oxidation state: in a salt it's usually smaller, and in an alloy it also counts how the atoms share the space.", "Our own script averages the atoms' charges, and gives any maximum of the density on a bond between two like atoms of a non-metal or metalloid to those atoms.", "The values leave out spin–orbit coupling.", "The remaining notes are on the crystal's structure and ground state.", "Another structure of this formula may hold other molecules, as an isomer does, and then isn't a form of the same compound.", "r²SCAN binds monovalent Cu in halides too weakly against divalent Cu and the metal, by 0.3 to 0.5 eV for each Cu atom in our tests against measurement. So it makes the real CuCl, CuBr and CuI unstable, and halides with less Cu too stable.", "r²SCAN+rVV10 puts Cu's and Ag's filled d levels too high, so such a compound's gap is typically 0.6 to 1.1 eV too narrow, and can close."], "structure": {"cell": {"a": 13.383, "b": 3.98, "c": 16.31, "beta": 108.42}, "sites": [["Cu", "4e", 0.0683, 0.0362, 0.2536], ["C", "4e", 0.1495, 0.214, 0.6203], ["C", "4e", 0.2202, 0.1307, 0.5775], ["C", "4e", 0.2786, 0.0192, 0.2285], ["C", "4e", 0.325, 0.2286, 0.6124], ["C", "4e", 0.3547, 0.097, 0.1904], ["C", "4e", 0.4052, 0.1389, 0.5696], ["O", "4e", 0.4981, 0.0921, 0.6136], ["N", "4e", 0.177, 0.1098, 0.1942], ["N", "4e", 0.3695, 0.1077, 0.4836], ["H", "4e", 0.0676, 0.1384, 0.5952], ["H", "4e", 0.193, -0.0171, 0.5189], ["H", "4e", 0.2987, 0.6228, 0.7883], ["H", "4e", 0.2952, 0.3237, 0.95], ["H", "4e", 0.419, 0.0419, 0.4492], ["H", "4e", 0.4355, 0.0196, 0.2211], ["I", "4e", 0.1146, 0.5507, 0.3658]], "relaxed_in": "r²SCAN+rVV10", "starting_structure": "a measured one from the Crystallography Open Database"}, "values": {"mean_charges_e": {"Cu": 0.45, "C": 0.43, "O": -1.24, "N": -1.32, "H": 0.22, "I": -0.45}, "charges_of_unlike_sites_e": {"C1": 0.53, "C2": -0.03, "C3": 0.52, "C4": -0.04, "C5": 0.0, "C6": 1.57, "H1": 0.08, "H2": 0.08, "H3": 0.09, "H4": 0.44, "H5": 0.52, "H6": 0.12}, "mean_basin_volumes_Å3": {"Cu": 14.1, "C": 9.8, "O": 19.2, "N": 15.9, "H": 5.3, "I": 42.2}}, "ground_state": {"method": "r²SCAN+rVV10", "program": "our DFT code", "energy_above_hull_meV_per_atom": 186, "magnetic_order": "none"}, "notes_on_the_results": {"notes": ["The basins leave out 4% of the cell, where the density is under 0.001 electrons per bohr³.", "The remaining notes are on the crystal's structure and ground state.", "Its volume ends 6% smaller than in the measured structure from which it began. The calculation leaves out thermal and zero-point expansion.", "Another structure of this formula, a measured one (COD 7110881) in space group P2_1/c too but with its atoms arranged differently, lies 130 meV per atom above the crystal."]}, "run_times": {"this_property": ["Our DFT code, r²SCAN+rVV10 single point with Bader charges (68 atoms, 56 k-points): 87 s on 16 vCPUs (Intel Xeon)."]}}